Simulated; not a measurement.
{"formula": "C8H9F2N3O4", "space_group": "P2_1", "property": "electric field gradients and quadrupole couplings", "method": {"name": "r²SCAN+rVV10", "program": "dft", "known_error": "In our tests on 74 crystals, 83 quadrupole couplings of various elements lay typically 10% from the measured ones, and within 25% four times in five, though small ones can be far off."}, "notes": ["The gradients are for atoms at rest. Vzz is the tensor's principal value of largest size. A coupling is the size of eQVzz/h, for the isotope's tabulated quadrupole moment Q (Stone, IAEA, INDC(NDS)-0833, 2021). A site's number counts its element's sites in the structure's order.", "Our tests had no ²H, and no ¹⁴N in a molecule. Where water or a CH₃, NH₃ or NH₄ group turns, a measured coupling is an average, and can be far smaller.", "The remaining notes are on the crystal's structure and ground state.", "In a crystal of molecules, the gap in r²SCAN+rVV10 was typically 35 to 45% narrower than by G₀W₀ in our tests."], "caution": "Some of these results are doubtful; see the notes after them.", "structure": {"cell": {"a": 8.527, "b": 5.441, "c": 10.001, "beta": 102.8}, "sites": [["C", "2a", 0.051, 0, 0.3145], ["C", "2a", 0.1429, -0.0003, 0.4629], ["C", "2a", 0.1634, 0.139, 0.2391], ["C", "2a", 0.1975, 0.0773, 0.004], ["C", "2a", 0.2477, 0.225, 0.4679], ["C", "2a", 0.3463, 0.6433, 0.103], ["C", "2a", 0.3496, 0.7164, 0.9635], ["C", "2a", 0.387, 0.2339, 0.5914], ["H", "2a", 0.0152, 0.8193, 0.2718], ["H", "2a", 0.0652, 0.0013, 0.5359], ["H", "2a", 0.0999, 0.2974, 0.1854], ["H", "2a", 0.1729, 0.3885, 0.4693], ["H", "2a", 0.2709, 1, 0.8274], ["H", "2a", 0.3419, 0.3761, 0.7608], ["H", "2a", 0.4013, 0.4714, 0.1434], ["H", "2a", 0.4667, 0.0763, 0.5926], ["H", "2a", 0.4571, 0.4017, 0.5919], ["O", "2a", 0.1261, 0.2664, 0.9625], ["O", "2a", 0.2995, 0.2139, 0.341], ["O", "2a", 0.3172, 0.2245, 0.7086], ["O", "2a", 0.4206, 0.6036, 0.8882], ["N", "2a", 0.2176, 0.9933, 0.1377], ["N", "2a", 0.2661, 0.9281, 0.9219], ["N", "2a", 0.2847, 0.7771, 0.184], ["F", "2a", 0.0869, 0.642, 0.694], ["F", "2a", 0.2392, 0.7908, 0.4862]], "relaxed_in": "r²SCAN+rVV10", "starting_structure": "a measured one from the Crystallography Open Database"}, "values": {"sites": {"C1": {"Vzz_1e21_V_per_m2": 5.26, "asymmetry": 0.28}, "C2": {"Vzz_1e21_V_per_m2": 5.28, "asymmetry": 0.19}, "C3": {"Vzz_1e21_V_per_m2": -3.41, "asymmetry": 0.79}, "C4": {"Vzz_1e21_V_per_m2": 2.14, "asymmetry": 0.82}, "C5": {"Vzz_1e21_V_per_m2": 3.98, "asymmetry": 0.13}, "C6": {"Vzz_1e21_V_per_m2": 2.09, "asymmetry": 0.83}, "C7": {"Vzz_1e21_V_per_m2": 3.42, "asymmetry": 0.7}, "C8": {"Vzz_1e21_V_per_m2": 3.97, "asymmetry": 0.41}, "H1": {"Vzz_1e21_V_per_m2": 2.67, "asymmetry": 0.06, "isotope": "2H", "quadrupole_coupling_size_MHz": 0.185, "highest_NQR_line_MHz": 0.142}, "H2": {"Vzz_1e21_V_per_m2": 2.73, "asymmetry": 0.08, "isotope": "2H", "quadrupole_coupling_size_MHz": 0.188, "highest_NQR_line_MHz": 0.145}, "H3": {"Vzz_1e21_V_per_m2": 2.55, "asymmetry": 0.03, "isotope": "2H", "quadrupole_coupling_size_MHz": 0.176, "highest_NQR_line_MHz": 0.134}, "H4": {"Vzz_1e21_V_per_m2": 2.6, "asymmetry": 0.04, "isotope": "2H", "quadrupole_coupling_size_MHz": 0.18, "highest_NQR_line_MHz": 0.137}, "H5": {"Vzz_1e21_V_per_m2": 2.71, "asymmetry": 0.19, "isotope": "2H", "quadrupole_coupling_size_MHz": 0.187, "highest_NQR_line_MHz": 0.149}, "H6": {"Vzz_1e21_V_per_m2": 3.65, "asymmetry": 0.17, "isotope": "2H", "quadrupole_coupling_size_MHz": 0.252, "highest_NQR_line_MHz": 0.2}, "H7": {"Vzz_1e21_V_per_m2": 2.76, "asymmetry": 0.07, "isotope": "2H", "quadrupole_coupling_size_MHz": 0.191, "highest_NQR_line_MHz": 0.146}, "H8": {"Vzz_1e21_V_per_m2": 2.66, "asymmetry": 0.08, "isotope": "2H", "quadrupole_coupling_size_MHz": 0.184, "highest_NQR_line_MHz": 0.142}, "H9": {"Vzz_1e21_V_per_m2": 2.67, "asymmetry": 0.09, "isotope": "2H", "quadrupole_coupling_size_MHz": 0.184, "highest_NQR_line_MHz": 0.142}, "O1": {"Vzz_1e21_V_per_m2": -13.3, "asymmetry": 0.5, "isotope": "17O", "quadrupole_coupling_size_MHz": 8.25, "highest_NQR_line_MHz": 2.37}, "O2": {"Vzz_1e21_V_per_m2": -19.3, "asymmetry": 0.87, "isotope": "17O", "quadrupole_coupling_size_MHz": 12.0, "highest_NQR_line_MHz": 3.23}, "O3": {"Vzz_1e21_V_per_m2": -16.9, "asymmetry": 0.91, "isotope": "17O", "quadrupole_coupling_size_MHz": 10.5, "highest_NQR_line_MHz": 2.81}, "O4": {"Vzz_1e21_V_per_m2": -15.3, "asymmetry": 0.26, "isotope": "17O", "quadrupole_coupling_size_MHz": 9.45, "highest_NQR_line_MHz": 2.8}, "N1": {"Vzz_1e21_V_per_m2": -9.43, "asymmetry": 0.4, "Vzz_axis": "at 90° to its shortest bond (to N)", "isotope": "14N", "quadrupole_coupling_size_MHz": 4.66, "highest_NQR_line_MHz": 3.96}, "N2": {"Vzz_1e21_V_per_m2": -5.49, "asymmetry": 0.53, "Vzz_axis": "at 87° to the line to its nearest atom, an H", "isotope": "14N", "quadrupole_coupling_size_MHz": 2.71, "highest_NQR_line_MHz": 2.39}, "N3": {"Vzz_1e21_V_per_m2": -12.0, "asymmetry": 0.12, "Vzz_axis": "at 43° to its shortest bond (to C)", "isotope": "14N", "quadrupole_coupling_size_MHz": 5.93, "highest_NQR_line_MHz": 4.63}, "F1": {"Vzz_1e21_V_per_m2": 28.9, "asymmetry": 0.03}, "F2": {"Vzz_1e21_V_per_m2": 28.7, "asymmetry": 0.03}}}, "ground_state": {"method": "r²SCAN+rVV10", "program": "dft", "energy_above_hull_meV_per_atom": 304, "magnetic_order": "none"}, "notes_on_the_results": {"notes": ["By Löwdin's projections, N1's p orbital along the axis of Vzz holds 1.55 electrons, and the two across it 1.13 each on average; N2's p orbital along the axis of Vzz holds 1.53 electrons, and the two across it 1.26 each on average; N3's p orbital along the axis of Vzz holds 1.59 electrons, and the two across it 1.06 each on average. These counts move charge from anions to cations, so they compare only between sites with like neighbours, and to about 0.03 electron. In our tests such counts followed large changes of a gradient, but not always those of about 10%.", "Where the asymmetry is near 1, Vzz's sign and axis say little.", "The remaining notes are on the crystal's structure and ground state.", "Its volume ends 8% smaller than in the measured structure from which it began. The calculation leaves out thermal and zero-point expansion."]}, "run_times": {"this_property": ["r²SCAN+rVV10 single point with electric field gradients (52 atoms, 80 k-points): 36 s on 16 vCPUs (Intel Xeon).", "r²SCAN+rVV10 single point (52 atoms, 80 k-points): 22 s on 16 vCPUs (AMD EPYC).", "Together these used 15 vCPU-minutes."]}}